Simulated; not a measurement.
{"formula": "Ru2SbAs3", "space_group": "Pm", "property": "orbital make-up of the electronic states", "method": {"name": "r²SCAN, with Löwdin's projections of the states", "program": "our DFT code", "known_error": "In our tests on 61 crystals, our DFT code and VASP agreed within 0.05 eV on a centre and 1 point on a share nine times in ten, but another choice of orbitals often changes a share by 10 to 60% of itself, and typically moves a centre by 0.1 eV, or by 0.3 for an early metal's d and 0.7 for a metal's p."}, "notes": ["Our DFT code projects the states on free atoms' orbitals, made orthogonal by Löwdin's method, and our own script averages over energy, so counts and shares are approximate.", "A shell's centre is the mean energy of the middle 80% of its filled states, over all its element's atoms, and its marks are the means around their 10% and 90% points. Its count includes its share of the bonds, so a formally empty shell has one too.", "Energies are from the valence-band top, and states are counted down to −12 eV, or −17 for Sb 5s, Sb 5p, As 4s and As 4p. A shell may have gaps between its marks, so its centre is a mean and needn't be a level. Weight in a distant band can pull a mark far out, and the centre too.", "The shares of the highest filled and the lowest empty state are means over any states that are degenerate with them. Those within 0.3 eV can differ, since a flatter band nearby can outweigh that state.", "The rest of the states lies in shells that aren't named, such as most elements' outer s, or in no orbital, as between the atoms. Most metals' empty p shells aren't projected on, so their neighbours' counts and shares take in part of that weight.", "These states are calculated without spin–orbit coupling, which would split Sb 5p."], "caution": "The crystal's structure or ground state is in some doubt; see the notes after the results.", "values": {"filled_shells": {"Ru 4d": {"electrons_per_atom": 7.4, "centre_eV": -2.4, "lower_mark_eV": -5.2, "upper_mark_eV": -0.8}, "Sb 5s": {"electrons_per_atom": 1.6, "centre_eV": -9.34, "lower_mark_eV": -12.2, "upper_mark_eV": -4.1}, "Sb 5p": {"electrons_per_atom": 3.1, "centre_eV": -3.4, "lower_mark_eV": -8.0, "upper_mark_eV": -0.7}, "As 4s": {"electrons_per_atom": 1.7, "centre_eV": -10.97, "lower_mark_eV": -12.8, "upper_mark_eV": -6.2}, "As 4p": {"electrons_per_atom": 3.3, "centre_eV": -3.39, "lower_mark_eV": -6.8, "upper_mark_eV": -0.9}}, "shares_within_0.3_eV_of_the_valence_band_top_percent": {"Ru 4d": 38, "As 4p": 33, "Sb 5p": 24, "As 4s": 2, "Sb 5s": 1, "the rest": 3}, "shares_within_0.3_eV_of_the_conduction_band_bottom_percent": {"Ru 4d": 61, "As 4p": 28, "Sb 5p": 6, "As 4s": 3, "the rest": 1}, "shares_of_the_highest_filled_state_percent": {"As 4p": 40, "Sb 5p": 33, "Ru 4d": 18, "As 4s": 3, "Sb 5s": 2, "the rest": 4}, "shares_of_the_lowest_empty_state_percent": {"Ru 4d": 62, "As 4p": 28, "Sb 5p": 7, "As 4s": 1, "the rest": 1}}, "structure": {"cell": {"a": 5.574, "b": 3.062, "c": 6.343, "beta": 91.31}, "sites": [["Ru", "1a", 0, 0, 0], ["Ru", "1b", 0.4808, 0.5, 0.5174], ["Sb", "1a", 0.8241, 0, 0.3741], ["As", "1a", 0.1773, 0, 0.6515], ["As", "1b", 0.3205, 0.5, 0.1421], ["As", "1b", 0.6666, 0.5, 0.8766]], "relaxed_in": "r²SCAN", "starting_structure": "a calculated one from the Open Quantum Materials Database"}, "ground_state": {"method": "r²SCAN", "program": "our DFT code", "energy_above_hull_meV_per_atom": 41, "magnetic_order": "none"}, "notes_on_the_results": {"notes": ["The remaining notes are on the crystal's structure and ground state.", "In r²SCAN, a gap as narrow as this crystal's is often half the real one, or less."]}, "run_times": {"this_property": ["Our DFT code, r²SCAN single point with density of states (6 atoms, 300 k-points, 1,620-point k-mesh for the density of states): 27 s on 16 vCPUs (AMD EPYC)."]}}